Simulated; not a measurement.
{"series": "CH3CH2OH* → CH2CH2OH* + H*, on the clean faces of conductors", "what_changes": "the face", "about": "These values are gathered from the members' own records, and the series may have further members that aren't given here. A pair of members is compared in the methods that have both. The methods disagree on it if two put it in opposite orders, each by more than any stated margin, and it's otherwise too close to tell if one is within that margin. Signs are counted likewise. A percentage is null where the mean size is within the margin. Agreement between methods doesn't show that they're right.", "quantities": [{"quantity": "the reaction's energy, in eV", "methods_and_checks": ["Plane-wave PAW DFT. rev-vdW-DF2 made the structures and vibrations, from starts that learned potentials proposed, and r²SCAN+rVV10, optB88-vdW and RPBE are single points on those structures. optB88-vdW is close kin to rev-vdW-DF2, so their agreement shows little, and RPBE has no dispersion, so it binds large fragments too weakly. A star marks what is adsorbed. Each fragment is alone in its cell on a clean face, where a film that grows is crowded and rough. Energies are electronic, with no zero-point energy unless they say so. Against 9 binding energies of H, O and small molecules on Ru, Rh and Ir, derived from measurements, the mean absolute error was 0.33 eV (29% of the mean size) in rev-vdW-DF2, 0.49 (43%) in r²SCAN+rVV10, 0.33 (29%) in optB88-vdW and 0.29 (25%) in RPBE. In rev-vdW-DF2, all of them were too strong. RPBE's error is mostly that of NH₃ and two alkanes, which it binds too weakly or not at all. In rev-vdW-DF2, 7 differences between them of over 0.2 eV (0.61 on average) were 25% off, and 100% had the right sign. So rev-vdW-DF2 missed our pass mark (0.2 eV and 25%, with differences under 50% off and 85% right in sign). Trends between faces are barely tested. No measured case had a halogen, a precursor or a large ligand, or was on Mo or a compound."], "members": [{"member": "Co(0001)", "rev-vdW-DF2": 0.11, "r²SCAN+rVV10": 0.03, "optB88-vdW": 0.24, "RPBE": 0.55}, {"member": "Cu(111)", "rev-vdW-DF2": 0.79, "r²SCAN+rVV10": 0.62, "optB88-vdW": 0.84, "RPBE": 1.06}, {"member": "Ir(111)", "rev-vdW-DF2": -0.23, "r²SCAN+rVV10": -0.36, "optB88-vdW": -0.16, "RPBE": 0.07}, {"member": "Mo(110)", "rev-vdW-DF2": -0.55, "r²SCAN+rVV10": -0.67, "optB88-vdW": -0.47, "RPBE": -0.18}, {"member": "Ni(111)", "rev-vdW-DF2": 0.13, "r²SCAN+rVV10": 0.1, "optB88-vdW": 0.19, "RPBE": 0.47}, {"member": "Pt(111)", "rev-vdW-DF2": -0.12, "r²SCAN+rVV10": -0.3, "optB88-vdW": -0.01, "RPBE": 0.2}, {"member": "Rh(111)", "rev-vdW-DF2": -0.04, "r²SCAN+rVV10": -0.15, "optB88-vdW": 0.05, "RPBE": 0.28}, {"member": "Ru(0001)", "rev-vdW-DF2": -0.26, "r²SCAN+rVV10": -0.38, "optB88-vdW": -0.11, "RPBE": 0.13}, {"member": "W(110)", "rev-vdW-DF2": -0.59, "r²SCAN+rVV10": -0.78, "optB88-vdW": -0.48, "RPBE": -0.26}], "agreement": {"margin": 0.05, "all methods but RPBE": {"on_each_member's_sign": {"agree": 6, "disagree": 0, "too_close_to_tell": 3}, "on_each_pair's_order": {"agree": 33, "disagree": 0, "too_close_to_tell": 3}}, "all methods": {"on_each_member's_sign": {"agree": 4, "disagree": 4, "too_close_to_tell": 1}, "on_each_pair's_order": {"agree": 33, "disagree": 1, "too_close_to_tell": 2}}, "r²SCAN+rVV10 against rev-vdW-DF2": {"on_each_member's_sign": {"agree": 7, "disagree": 0, "too_close_to_tell": 2}, "on_each_pair's_order": {"agree": 33, "disagree": 0, "too_close_to_tell": 3}, "mean_difference": -0.126, "mean_absolute_difference_as_percent_of_the_mean_size": 40.1, "mean_absolute_difference_in_changes_between_members_as_percent_of_their_mean_size": 12.6}, "optB88-vdW against rev-vdW-DF2": {"on_each_member's_sign": {"agree": 7, "disagree": 0, "too_close_to_tell": 2}, "on_each_pair's_order": {"agree": 33, "disagree": 0, "too_close_to_tell": 3}, "mean_difference": 0.0944, "mean_absolute_difference_as_percent_of_the_mean_size": 30.1, "mean_absolute_difference_in_changes_between_members_as_percent_of_their_mean_size": 8.5}, "RPBE against rev-vdW-DF2": {"on_each_member's_sign": {"agree": 5, "disagree": 3, "too_close_to_tell": 1}, "on_each_pair's_order": {"agree": 33, "disagree": 0, "too_close_to_tell": 3}, "mean_difference": 0.342, "mean_absolute_difference_as_percent_of_the_mean_size": 109.2, "mean_absolute_difference_in_changes_between_members_as_percent_of_their_mean_size": 12.6}}}, {"quantity": "the barrier, as the rise from the reactants to the highest of them, the top and the products, in eV", "methods_and_checks": ["Plane-wave PAW DFT. rev-vdW-DF2 made the structures and vibrations, from starts that learned potentials proposed, and r²SCAN+rVV10, optB88-vdW and RPBE are single points on those structures. optB88-vdW is close kin to rev-vdW-DF2, so their agreement shows little, and RPBE has no dispersion, so it binds large fragments too weakly. A star marks what is adsorbed. Each fragment is alone in its cell on a clean face, where a film that grows is crowded and rough. Energies are electronic, with no zero-point energy unless they say so. Against 15 barriers of small molecules on Ru, Rh, Ir and NiAl, derived from measurements (three are those of functionals that match molecular beams, one of them RPBE), the mean absolute error was 0.41 eV (46% of the mean size) in rev-vdW-DF2, 0.50 (55%) in r²SCAN+rVV10, 0.35 (39%) in optB88-vdW and 0.16 (18%) in RPBE. On average rev-vdW-DF2 put the 7 from the gas 0.56 eV (77%) too low, the 5 splittings on the surface 0.29 eV (31%) too low and the 3 recombinations 0.28 eV (22%) too high. In rev-vdW-DF2, 29 differences between them of over 0.2 eV (0.87 on average) were 58% off, and 86% had the right sign. So rev-vdW-DF2 missed our pass mark (0.2 eV and 25%, with differences under 50% off and 85% right in sign). RPBE met it. Trends between faces are barely tested. No measured case had a halogen, a precursor or a large ligand, or was on Mo or a silicide."], "members": [{"member": "Co(0001)", "rev-vdW-DF2": 0.83, "r²SCAN+rVV10": 0.93, "optB88-vdW": 0.93, "RPBE": 1.18}, {"member": "Cu(111)", "rev-vdW-DF2": 1.45, "r²SCAN+rVV10": 1.36, "optB88-vdW": 1.54, "RPBE": 1.75}, {"member": "Ir(111)", "rev-vdW-DF2": 0.63, "r²SCAN+rVV10": 0.55, "optB88-vdW": 0.74, "RPBE": 0.9}, {"member": "Mo(110)", "rev-vdW-DF2": 0.63, "r²SCAN+rVV10": 0.64, "optB88-vdW": 0.71, "RPBE": 0.92}, {"member": "Ni(111)", "rev-vdW-DF2": 0.78, "r²SCAN+rVV10": 0.79, "optB88-vdW": 0.87, "RPBE": 1.09}, {"member": "Pt(111)", "rev-vdW-DF2": 0.77, "r²SCAN+rVV10": 0.68, "optB88-vdW": 0.89, "RPBE": 1.04}, {"member": "Rh(111)", "rev-vdW-DF2": 0.64, "r²SCAN+rVV10": 0.59, "optB88-vdW": 0.74, "RPBE": 0.91}, {"member": "Ru(0001)", "rev-vdW-DF2": 0.59, "r²SCAN+rVV10": 0.56, "optB88-vdW": 0.7, "RPBE": 0.87}, {"member": "W(110)", "rev-vdW-DF2": 0.65, "r²SCAN+rVV10": 0.62, "optB88-vdW": 0.74, "RPBE": 0.91}], "agreement": {"margin": 0.05, "all methods but RPBE": {"on_each_member's_sign": {"agree": 9, "disagree": 0}, "on_each_pair's_order": {"agree": 22, "disagree": 0, "too_close_to_tell": 14}}, "all methods": {"on_each_member's_sign": {"agree": 9, "disagree": 0}, "on_each_pair's_order": {"agree": 22, "disagree": 0, "too_close_to_tell": 14}}, "r²SCAN+rVV10 against rev-vdW-DF2": {"on_each_member's_sign": {"agree": 9, "disagree": 0}, "on_each_pair's_order": {"agree": 24, "disagree": 0, "too_close_to_tell": 12}, "mean_difference": -0.0278, "mean_absolute_difference_as_percent_of_the_mean_size": 7.0, "mean_absolute_difference_in_changes_between_members_as_percent_of_their_mean_size": 28.2}, "optB88-vdW against rev-vdW-DF2": {"on_each_member's_sign": {"agree": 9, "disagree": 0}, "on_each_pair's_order": {"agree": 23, "disagree": 0, "too_close_to_tell": 13}, "mean_difference": 0.0989, "mean_absolute_difference_as_percent_of_the_mean_size": 12.8, "mean_absolute_difference_in_changes_between_members_as_percent_of_their_mean_size": 6.0}, "RPBE against rev-vdW-DF2": {"on_each_member's_sign": {"agree": 9, "disagree": 0}, "on_each_pair's_order": {"agree": 24, "disagree": 0, "too_close_to_tell": 12}, "mean_difference": 0.289, "mean_absolute_difference_as_percent_of_the_mean_size": 37.3, "mean_absolute_difference_in_changes_between_members_as_percent_of_their_mean_size": 12.5}}}]}